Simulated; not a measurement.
{"formula": "Ba2AgO2Cl2", "space_group": "I4/mmm", "property": "electric field gradients and quadrupole couplings", "method": {"name": "r²SCAN", "program": "dft", "known_error": "In our tests on 74 crystals, 83 quadrupole couplings of various elements lay typically 10% from the measured ones, and within 25% four times in five, though small ones can be far off."}, "notes": ["The gradients are for atoms at rest. Vzz is the tensor's principal value of largest size. A coupling is the size of eQVzz/h, for the isotope's tabulated quadrupole moment Q (Stone, IAEA, INDC(NDS)-0833, 2021)."], "caution": "Some of these results are doubtful; see the notes after them.", "values": {"sites": {"Ag": {"Vzz_1e21_V_per_m2": 2.47, "asymmetry": 0.0}, "Ba": {"Vzz_1e21_V_per_m2": -2.5, "asymmetry": 0.0, "isotope": "137Ba", "quadrupole_coupling_size_MHz": 14.2, "highest_NQR_line_MHz": 7.12}, "O": {"Vzz_1e21_V_per_m2": 14.4, "asymmetry": 0.1, "isotope": "17O", "quadrupole_coupling_size_MHz": 8.9, "highest_NQR_line_MHz": 2.66}, "Cl": {"Vzz_1e21_V_per_m2": 0.27, "asymmetry": 0.0, "Vzz_axis": "along c (along its bonds to Ag and Ba)", "isotope": "35Cl", "quadrupole_coupling_size_MHz": 0.54, "highest_NQR_line_MHz": 0.27}}}, "structure": {"cell": {"a": 4.291, "c": 16.306}, "sites": [["Ag", "2a", 0, 0, 0], ["Ba", "4e", 0, 0, 0.3888], ["O", "4c", 0, 0.5, 0], ["Cl", "4e", 0, 0, 0.1855]], "relaxed_in": "r²SCAN", "starting_structure": "a calculated one, made by putting other elements into a structure from the Materials Project or the Crystallography Open Database and relaxing it with the learned potential PET-OMat"}, "ground_state": {"method": "r²SCAN", "program": "dft", "energy_above_hull_meV_per_atom": 0, "magnetic_order": "none"}, "notes_on_the_results": {"notes": ["By Löwdin's projections, Cl's p orbital along the axis of Vzz holds 1.83 electrons, and the two across it 1.83 each on average. These counts move charge from anions to cations, so they compare only between sites with like neighbours, and to about 0.03 electron. In our tests an imbalance of under 0.2 electron followed the gradient poorly.", "At Ag, Ba and O, a coarser mesh of k-points may change the gradient by up to a quarter, or by 0.04 × 10²¹ V/m² where it is small.", "The remaining notes are on the crystal's structure and ground state.", "By the formula's charges, there are holes on its Ag or its anions, which r²SCAN may spread too far. So the real crystal may have moments or a gap, as most other salts with such holes do in our calculations."]}, "run_times": {"this_property": ["r²SCAN single point with electric field gradients (7 atoms, 2,700 k-points): 9 s on 16 vCPUs (Intel Xeon).", "r²SCAN single point with electric field gradients (7 atoms, 1,600 k-points): 27 s on 4 vCPUs (Intel Xeon).", "r²SCAN single point (7 atoms, 576 k-points): 26 s on 4 vCPUs (Intel Xeon).", "Together these used 5.9 vCPU-minutes."]}}